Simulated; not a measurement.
{"formula": "MnPdGe", "space_group": "P-62m", "property": "Bader charges", "method": {"name": "r²SCAN, with Bader's analysis of the density", "program": "our DFT code", "known_error": "In our tests on over 100 crystals, our DFT code's and VASP's mean charges of an element differed by 0.01 e in the median, and by about 0.3 e at most, in perchlorates, where our DFT code's match a calculation with all the electrons."}, "notes": ["Sites are numbered by element in the order of the structure's list, and are given only where an element's atoms differ by 0.05 e or more.", "A Bader charge is not an oxidation state: in a salt it's usually smaller, and in an alloy it also counts how the atoms share the space.", "Our own script averages the atoms' charges, and gives any maximum of the density on a bond between two like atoms of a non-metal or metalloid to those atoms.", "Electrons between the atoms, as in an electride, count as an atom's unless the density has a maximum there.", "The remaining notes are on the crystal's structure and ground state.", "r²SCAN can give a metal moments that are too large, or that the real one lacks, and can choose the wrong order.", "r²SCAN's large moments on Mn made several metals' volumes over 5% too large in our tests."], "values": {"mean_charges_e": {"Mn": 0.86, "Pd": -0.61, "Ge": -0.25}, "charges_of_unlike_sites_e": {"Ge1": 0.03, "Ge2": -0.4}, "mean_basin_volumes_Å3": {"Mn": 12.1, "Pd": 17.8, "Ge": 16.3}}, "structure": {"cell": {"a": 6.617, "c": 3.653}, "sites": [["Mn", "3f", 0.4112, 0, 0], ["Pd", "3g", 0.7395, 0, 0.5], ["Ge", "1a", 0, 0, 0], ["Ge", "2d", "1/3", "2/3", 0.5]], "relaxed_in": "r²SCAN", "starting_structure": "a measured one from the Crystallography Open Database"}, "ground_state": {"method": "r²SCAN", "program": "our DFT code", "energy_above_hull_meV_per_atom": 0, "magnetic_order": "ferromagnetic"}, "run_times": {"this_property": ["Our DFT code, r²SCAN single point with Bader charges (9 atoms, 1,024 k-points, spin-polarised): 44 s on 16 vCPUs (Intel Xeon)."]}}